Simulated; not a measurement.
{"formula": "TiSe2", "space_group": "R-3m", "property": "phonon-limited electrical resistivity", "method": {"name": "An attempt at harmonic phonons and their coupling to the electrons by linear response in r²SCAN, without spin–orbit coupling", "program": "dft", "known_error": "In our tests, several metals that have been made had an imaginary phonon in PBEsol, and of the 48 that didn't, three had one in r²SCAN."}, "notes": ["The second relaxation and the linear response have no dispersion forces."], "caution": "The crystal's structure or ground state is in some doubt; see the notes after the results.", "structure": {"cell": {"a": 3.541, "c": 18.834}, "sites": [["Ti", "3a", 0, 0, 0], ["Se", "6c", 0, 0, 0.2524]], "relaxed_in": "r²SCAN+rVV10", "starting_structure": "a calculated one from the Alexandria database"}, "values": {"resistivity_300K_microohm_cm": null}, "ground_state": {"method": "r²SCAN+rVV10", "program": "dft", "energy_above_hull_meV_per_atom": 11, "magnetic_order": "none"}, "notes_on_the_results": {"notes": ["No value is given. In r²SCAN it has an imaginary harmonic phonon, of 4.7i meV at q = (0, 0.5, 1) in the reciprocal axes of the cell that is given. The crystal may distort, or be held by its atoms' own motion, or the functional may be wrong. A mode this small can also come from too few k-points. In that phonon, Ti has 86% of the atoms' mean square displacement and Se 14%. That displacement is 100% in the plane of a and b. Of the mean square motion between Ti and its nearest neighbours (Se), 42% is along the bonds and the rest across them. There were 2 runs, in which the phonons' mesh, the k-points and the Fermi surface's mesh stood for supercells of the following widths. At 12, 37 and 97 Å, some phonons came out imaginary between the calculated wavevectors. At 14, 28 and 100 Å, a calculated phonon was imaginary, at 4.7i meV. For the linear response, the crystal was first relaxed again in r²SCAN, where its volume is 5.2% larger and its cell's proportions change by 3%.", "The remaining notes are on the crystal's structure and ground state.", "The crystal's relaxation began in space group C2/m with 3 atoms in the primitive cell, and ended within 0.03 Å of the higher symmetry of space group R-3m.", "The crystal lies 11 meV per atom above another structure of this formula, in space group P-3m1."]}, "run_times": {"this_property": ["r²SCAN single point (3 atoms, 196 k-points): 5 s on 4 vCPUs (Intel Xeon).", "r²SCAN relaxation (3 atoms, 578 k-points, 6 steps): 14 s on 4 vCPUs (Intel Xeon).", "r²SCAN relaxation (3 atoms, 3,200 k-points, 2 steps): 8 s on 16 vCPUs (Intel Xeon).", "r²SCAN DFPT electron–phonon coupling with its ground state, Boltzmann resistivity and Eliashberg equations, completed despite an imaginary phonon (3 atoms, 675 k-points, 25-point q-mesh, 12,800-point fine k- and q-mesh): 54 min on 16 vCPUs (Intel Xeon).", "r²SCAN DFPT electron–phonon coupling with its ground state, Boltzmann resistivity and Eliashberg equations, stopped early after an imaginary phonon (3 atoms, 256 k-points, 32-point q-mesh): 22 s on 16 vCPUs (AMD EPYC).", "Together these used 15 vCPU-hours."]}}